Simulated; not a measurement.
{"formula": "Dy2O3", "space_group": "P-3m1", "property": "lattice thermal conductivity", "of": {"temperature_K": 300}, "method": {"name": "the phonons' Boltzmann equation with three-phonon, four-phonon and isotope scattering, and wave-like tunnelling between branches, on forces from r²SCAN", "program": "Our DFT code, phono3py 4.13 and FourPhonon 1.3, with our own scripts for the force constants", "known_error": "In our test of r²SCAN near 300 K on 44 crystals that are bonded in three dimensions, it lay typically 13% above single crystals' measured values and 50% above polycrystals', and one in ten was off by a factor of 2."}, "notes": ["The conductivity is a mean over directions, for the perfect lattice as it is at 0 K, whether or not that survives to this temperature.", "The force constants were fitted to the forces in 114 randomly displaced supercells, with Born charges found by perturbation theory in our DFT code with r²SCAN.", "The strongest bonds set the cubic forces' share, which says little of a loosely held atom.", "The carriers' medians are weighted by the heat that each mode carries, and that of the free path needn't be the product of the other two. These medians follow whichever modes still carry the heat, so more scattering can raise them.", "Branches are counted from the lowest at each wavevector.", "The phonons' mesh has 3,179 wavevectors, and a listed mode's share of the heat is that of all its equivalent wavevectors together. The modes nearest Γ also stand for the longer waves that the mesh misses, so their shares, and those of the lowest frequencies, depend on the mesh.", "Tunnelling between branches is in the conductivity, and is left out of the shares of the heat and of the medians. Tunnelling isn't calculated again for any figure in grains, with one isotope or without four-phonon scattering.", "The grains' walls are taken to scatter every phonon.", "The 4f levels of Dy, which scatter phonons and hold heat in a real crystal, are left out.", "Wavevectors q are in the reciprocal axes of the conventional cell.", "Our tests of these vibrations against measurement had no crystal with a partly filled 4f shell in the core.", "The remaining notes are on the crystal's structure and ground state.", "Dy is calculated as trivalent, with its 4f electrons held in the core, so their moment and levels are left out. Its PAW file is pslibrary's, regenerated with an added f projector that was set by agreement with VASP.", "The gap in r²SCAN is usually too narrow, but the 4f levels that are left out, above all Pr's and Tb's, can really lie inside a wide gap, and make the real one narrower still."], "caution": "The crystal's structure or ground state is in some doubt; see the notes after the results.", "structure": {"cell": {"a": 3.656, "c": 5.808}, "sites": [["Dy", "2d", "1/3", "2/3", 0.2491], ["O", "1a", 0, 0, 0], ["O", "2d", "1/3", "2/3", 0.6459]], "relaxed_in": "r²SCAN", "starting_structure": "a calculated one from the Open Quantum Materials Database"}, "values": {"conductivity_W_per_m_K": 5.9, "conductivity_by_axis_W_per_m_K": {"a": 6.0, "b": 6.0, "c": 5.6}, "isotopically_pure_conductivity_W_per_m_K": 5.9, "conductivity_in_100_nm_grains_W_per_m_K": 4.4, "lattice_thermal_diffusivity_mm2_per_s": 2.3, "isochoric_heat_capacity_MJ_per_m3_K": 2.51, "heat_carriers": {"median_free_path_nm": 16, "median_speed_km_per_s": 3.1, "median_lifetime_ps": 5.7, "percent_of_heat_capacity_that_carries_half_the_heat": 1.8}, "frequency_below_which_heat_is_carried_cm-1": {"50%": 70, "90%": 311}, "percent_of_heat_by_frequency_cm-1": {"0 to 50": 35, "50 to 100": 30, "100 to 150": 14, "150 to 200": 5, "200 to 250": 2, "250 to 300": 2, "300 to 350": 2, "350 to 400": 3, "400 to 450": 3, "over 450": 3}, "percent_of_heat_by_branch": {"1": 18, "2": 28, "3": 23, "4": 5, "5": 8, "6": 5, "7 to 15": 14}, "modes_that_carry_the_most_heat": [{"branch": 3, "at": "q = (1/17, 0, 0)", "equivalent_wavevectors": 6, "frequency_cm-1": 34, "speed_km_per_s": 5.8, "lifetime_ps": 42, "percent_of_heat": 5.5}, {"branch": 2, "at": "q = (0, 1/17, 1/11)", "equivalent_wavevectors": 6, "frequency_cm-1": 29, "speed_km_per_s": 3.5, "lifetime_ps": 110, "percent_of_heat": 4.6}, {"branch": 1, "at": "q = (0, 1/17, 1/11)", "equivalent_wavevectors": 6, "frequency_cm-1": 23, "speed_km_per_s": 3.6, "lifetime_ps": 61, "percent_of_heat": 2.5}, {"branch": 1, "at": "q = (1/17, 0, 0)", "equivalent_wavevectors": 6, "frequency_cm-1": 15, "speed_km_per_s": 3.4, "lifetime_ps": 48, "percent_of_heat": 2.1}, {"branch": 3, "at": "q = (1/17, 0, 1/11)", "equivalent_wavevectors": 6, "frequency_cm-1": 48, "speed_km_per_s": 5.8, "lifetime_ps": 19, "percent_of_heat": 2.1}, {"branch": 2, "at": "q = (1/17, 1/17, 1/11)", "equivalent_wavevectors": 12, "frequency_cm-1": 35, "speed_km_per_s": 3.9, "lifetime_ps": 25, "percent_of_heat": 2.0}, {"branch": 3, "at": "q = (0, 0, 1/11)", "equivalent_wavevectors": 2, "frequency_cm-1": 23, "speed_km_per_s": 4.5, "lifetime_ps": 64, "percent_of_heat": 1.5}, {"branch": 2, "at": "q = (1/17, 0, 0)", "equivalent_wavevectors": 6, "frequency_cm-1": 18, "speed_km_per_s": 3.4, "lifetime_ps": 28, "percent_of_heat": 1.3}], "heat_capacity_weighted_anharmonic_linewidth_percent_of_frequency": 3.0, "cubic_forces_at_classical_thermal_displacements_percent_of_harmonic": 15, "four_phonon_percent_of_heat_carrying_phonons_scattering": 13, "tunnelling_percent_of_conductivity": 5}, "ground_state": {"method": "r²SCAN", "program": "our DFT code", "energy_above_hull_meV_per_atom": 44, "magnetic_order_without_4f_moments": "none"}, "notes_on_the_results": {"notes": ["The conductivity would be 15% higher without four-phonon scattering, and 1% lower in the relaxation-time approximation.", "Our own correction for the longest sound waves, which phono3py's mesh samples poorly, gives 9% of the conductivity.", "A separate calculation of its harmonic spectrum, by frozen waves, found no imaginary mode at its own wavevectors.", "The remaining notes are on the crystal's structure and ground state.", "The crystal lies 44 meV per atom above another structure of this formula, one from the Materials Project in space group Ia-3."]}, "run_times": {"this_property": ["Drawing of randomly displaced supercells: 1 s on 4 vCPUs (Intel Xeon).", "Our DFT code, r²SCAN single point, 118 runs: from 4 s (20 atoms, 2×2×2 k-mesh) to 18 s (30 atoms, 18 k-points) on 4 vCPUs (AMD EPYC), summing to 18 min.", "Our DFT code, r²SCAN DFPT permittivity and Born charges with their ground state (5 atoms, 196 k-points, 256-point k-mesh for the field's response in a reduced basis): 68 s on 4 vCPUs (AMD EPYC).", "phono3py and FourPhonon, phonon Boltzmann transport with three-phonon scattering and randomly sampled four-phonon processes, after a fit of force constants to given forces (5 atoms, 3,179 three-phonon q-points): 5.1 min on 16 vCPUs (AMD EPYC).", "Together these used 2.7 vCPU-hours."]}}